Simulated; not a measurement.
{"formula": "TbCoSi", "space_group": "P4/nmm", "property": "magnetic moments under pressure", "method": {"name": "r²SCAN, from cells of slightly less and more volume with the shape and atoms relaxed, at 0 K", "program": "our DFT code", "known_error": "In our tests of r²SCAN on three strongly magnetic metals, the net moment's fall with pressure was within 12% of the measured one in two of them, but three times too small in YFe₂, and in 29 crystals whose d ln m/d ln V was 1 or more, another meta-GGA found no magnetic order in half, and typically differed by a factor of two in the rest; none of those tests used our PAW files with 4f in the core."}, "notes": ["The remaining notes are on the crystal's structure and ground state.", "Tb is calculated as trivalent, with its 4f electrons held in the core, so their moment and levels are left out. Its PAW file is pslibrary's, regenerated with an added f projector that was set by agreement with VASP.", "r²SCAN can give a metal moments that are too large, or that the real one lacks, and can choose the wrong order."], "caution": "The crystal's structure or ground state is in some doubt; see the notes after the results.", "values": {"log_moment_slope_with_log_volume": 2.06, "hydrostatic_bulk_modulus_GPa": 93.6}, "structure": {"origin_choice": 2, "cell": {"a": 4.017, "c": 6.541}, "sites": [["Tb", "2c", 0.25, 0.25, 0.3133], ["Co", "2a", 0.75, 0.25, 0], ["Si", "2c", 0.25, 0.25, 0.8154]], "relaxed_in": "r²SCAN", "starting_structure": "a calculated one from the Materials Project"}, "ground_state": {"method": "r²SCAN", "program": "our DFT code", "energy_above_hull_meV_per_atom": 0, "magnetic_order_without_4f_moments": "antiferromagnetic"}, "notes_on_the_results": {"notes": ["With 2% less and more volume (steps of 0.02 in ln V), and the shape and atoms relaxed, in the same magnetic order, the pressure changes by +1.98 and −1.76 GPa, which is a bulk modulus of 93.6 GPa. Each 1% of volume changes a by 0.29% and c by 0.42%.", "The integral of the spin density's size, which is 0.39 μB per atom, changes by −4.29% when squeezed and by +3.93% when stretched, so d ln m/d ln V is 2.06.", "The remaining notes are on the crystal's structure and ground state.", "Learned potentials relaxed some other structures of this formula and put them higher, and DFT didn't calculate them, so one may still be lower.", "In its magnetic order, a distortion strains the crystal by up to 1.0%, which is averaged out in the structure that is given."]}, "run_times": {"this_property": ["Our DFT code, r²SCAN relaxation in a fixed cell, 8 runs (12 atoms, 420 k-points, spin-polarised): from 38 s (1 step) to 1.7 min (4 steps) on 16 vCPUs (AMD EPYC), summing to 8.2 min."]}}